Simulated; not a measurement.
{"formula": "VAl3", "space_group": "I4/mmm", "property": "surface energy and work function", "of": {"face": "(1 1 2)", "termination": "VAl3, with VAl3 at 2.23 Å beneath it as cut"}, "method": {"name": "r²SCAN on a slab", "program": "dft", "known_error": "In our r²SCAN tests, work functions were 0.2 eV too low on average and up to 0.7 (37 faces of 16 crystals), and five elements' mean surface energies within 21% of measurement; compounds' are untested."}, "notes": ["The surface stress is rough: in our test on one face of a metal, it went from 0.8 to 1.9 N/m with the mesh and the thickness.", "The cut breaks 23.1 Al–Al (2.65 to 2.78 Å) and 23.1 V–Al (2.65 to 2.78 Å) bonds per nm², for the two new faces together.", "The slab is bare and stoichiometric. A learned potential (PET-OMat) chose its cut and starting positions, from which r²SCAN relaxed it. A reconstruction may have been missed, and no other thickness was tried."], "caution": "The crystal's structure or ground state is in some doubt; see the notes after the results.", "values": {"surface_energy_J_per_m2": 1.71, "work_function_eV": 4.35, "tensile_surface_stress_averaged_over_directions_N_per_m": 2.4, "outer_atoms_move_out_from_slab_middle_A": {"Al": {"least": 0.06, "greatest": 0.17}, "V": -0.11}}, "structure": {"cell": {"a": 3.744, "c": 8.24}, "sites": [["V", "2a", 0, 0, 0], ["Al", "2b", 0, 0, 0.5], ["Al", "4d", 0, 0.5, 0.25]], "relaxed_in": "r²SCAN", "starting_structure": "a calculated one from the Materials Project", "slab": {"atoms": 28, "thickness_A": 15.6, "surface_cell": {"a": 4.9, "b": 5.3, "gamma": 90.0}}}, "ground_state": {"method": "r²SCAN", "program": "dft", "energy_above_hull_meV_per_atom": 0, "magnetic_order": "none"}, "notes_on_the_results": {"notes": ["The remaining notes are on the crystal's structure and ground state.", "The ground state's bands, in r²SCAN, touch or overlap only slightly, and that functional can close a real gap."]}, "run_times": {"this_property": ["The learned potential PET-OMat, first guess at the structure, which DFT may not use (4 atoms): 11 s on 4 vCPUs (AMD EPYC).", "The learned potential PET-OMat, screening and relaxations of candidate slabs, 3 runs (at most 112 atoms): from 24 s (1 face) to 94 s (13 faces) on 16 vCPUs, summing to 2.5 min.", "r²SCAN relaxation in a fixed cell, 4 runs (cell with vacuum): from 30 s (16 atoms, 100 k-points, 4 steps) to 1.7 min (40 atoms, 40 k-points, 3 steps) on 16 vCPUs (AMD EPYC), summing to 5.0 min.", "r²SCAN single point, 4 runs: from 17 s (28 atoms, 132 k-points, cell with vacuum) to 76 s (40 atoms, 96 k-points, cell with vacuum) on 16 vCPUs, summing to 2.4 min.", "r²SCAN single point, 4 runs: from 16 s (4 atoms, 3,600 k-points) to 42 s (4 atoms, 3,960 k-points) on 4 vCPUs, summing to 2.0 min.", "Together these used 2.8 vCPU-hours.", "These runs were for 4 cuts of its faces together."]}}